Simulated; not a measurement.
{"formula": "Cu2ZnSnS4", "space_group": "I-42m", "property": "large polarons", "method": {"name": "r²SCAN, by Fröhlich's model and Feynman's solution of it, from the band masses, the Born charges and the vibrations at Γ", "program": "dft", "known_error": "In our tests on six simple semiconductors and halides, the electrons' coupling lay within 20% of the value that follows from measurements in five (listed by Devreese, arXiv:cond-mat/0004497) and was half of it in CuCl (whose measured phonon we took from memory), and holes, edges of d or f bands and compounds of Pb, Bi or Po weren't tested."}, "notes": ["Spin–orbit coupling is left out. Where an edge is made of the levels of Sn, other than s levels, it can change that carrier's mass severalfold, and the other values change with the mass.", "Masses are in electron masses, at the polar phonons' energy from each band edge, and α is the Fröhlich coupling. The model leaves out short-range forces, which can trap a carrier whatever its α.", "The remaining notes are on the crystal's structure and ground state.", "The ground state's two gaps alone don't show whether spin–orbit coupling has inverted the bands.", "r²SCAN puts Cu's and Ag's filled d levels too high, so such a compound's gap is typically 0.6 to 1.1 eV too narrow, and can close."], "caution": "Some of these results are doubtful; see the notes after them.", "structure": {"cell": {"a": 5.404, "c": 10.857}, "sites": [["Cu", "4d", 0, 0.5, 0.25], ["Zn", "2a", 0, 0, 0], ["Sn", "2b", 0, 0, 0.5], ["S", "8i", 0.2425, 0.2425, 0.1328]], "relaxed_in": "r²SCAN", "starting_structure": "a calculated one from the Materials Project"}, "values": {"electron_frohlich_coupling": 0.15, "electron_polaron_binding_meV": 5.3, "electron_polaron_mass_m_e": 0.12, "hole_frohlich_coupling": 0.362, "hole_polaron_binding_meV": 13, "hole_polaron_mass_m_e": 0.74, "mean_longitudinal_polar_phonon_meV": 35}, "ground_state": {"method": "r²SCAN", "program": "dft", "energy_above_hull_meV_per_atom": 5, "magnetic_order": "none"}, "notes_on_the_results": {"notes": ["ε∞ is 9.41 and ε₀ is 12.0, and 1/ε∞ − 1/ε₀, as a mean over directions, is 0.0231. The longitudinal polar modes that screen most lie between 30 and 44 meV.", "Electrons, at Γ: the conductivity mass is 0.12, and α uses ⟨√m⟩² = 0.11. Summed over the polar modes, α is 0.15, and with a mean phonon of 35 meV the length √(ħ/2mω) is 31.8 Å. The polaron is bound by 5.3 meV, and its mass is 0.12.", "Holes, at Γ: the conductivity mass is 0.69, and α uses ⟨√m⟩² = 0.63, over 2 bands. Summed over the polar modes, α is 0.36, and with a mean phonon of 35 meV the length √(ħ/2mω) is 13.1 Å. The polaron is bound by 12.8 meV, and its mass is 0.74. With the band's anisotropy, the coupling adds to the polaron's mass, to first order, as α = 0.41 would in a round band. By direction and band, the masses run from about 0.10 to 3.8 or more, so one mass stands for them only roughly.", "Each band within 0.12 eV of an edge is calculated out to 0.4 Å⁻¹ from it, and interpolated smoothly between the calculated directions. The conductivity mass is from the carriers' mean squared speed in those bands, by Boltzmann's weights. Their kT is set to two fifths of the phonons' energy, so that a parabolic band's current would be carried at that energy.", "For the coupling and the range of masses, a band is taken as a parabola in each direction, which understates α and the polaron's mass where it flattens further out. Where it doesn't reach the phonons' energy, the parabola is fitted where it comes nearest to that, and is rough. In the coupling, a split-off band counts by its Boltzmann factor at 300 K, or is left out if it's over 0.04 eV away and flat in some direction. A polaron's mass is the conductivity mass times the factor that Feynman's whole solution gives for the ellipsoid that best fits its band.", "With so narrow a calculated gap, ε∞ and a light band's mass can be far off, and the polarons' values with them.", "Spin–orbit coupling may invert the bands, and these values, which leave it out, could then be far off."]}, "run_times": {"this_property": ["r²SCAN DFPT Γ-point phonons, permittivity and Born charges with their ground state (8 atoms, 245 k-points): 13 min on 16 vCPUs (AMD EPYC).", "r²SCAN DFPT permittivity and Born charges with their ground state (8 atoms, 972 k-points, 8,064-point k-mesh for the field's response in a reduced basis): 7.3 min on 32 vCPUs (AMD EPYC).", "r²SCAN single point with band energies (8 atoms, 147 k-points, bands at 49 k-points): 12 s on 4 vCPUs (AMD EPYC).", "Together these used 7.5 vCPU-hours."]}}